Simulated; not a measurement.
{"formula": "Y12Co6In", "space_group": "Im-3", "property": "orbital make-up of the electronic states", "method": {"name": "r²SCAN, with Löwdin's projections of the states", "program": "our DFT code", "known_error": "In our tests on 61 crystals, our DFT code and VASP agreed within 0.05 eV on a centre and 1 point on a share nine times in ten, but another choice of orbitals often changes a share by 10 to 60% of itself, and typically moves a centre by 0.1 eV, or by 0.3 for an early metal's d and 0.7 for a metal's p."}, "notes": ["Our DFT code projects the states on free atoms' orbitals, made orthogonal by Löwdin's method, and our own script averages over energy, so counts and shares are approximate.", "A shell's centre is the mean energy of the middle 80% of its filled states, over all its element's atoms, and its marks are the means around their 10% and 90% points. Its count includes its share of the bonds, so a formally empty shell has one too.", "Energies are from the Fermi level, and states are counted down to −12 eV, or −17 for Y 4d, In 5s and In 5p. A shell may have gaps between its marks, so its centre is a mean and needn't be a level. Weight in a distant band can pull a mark far out, and the centre too.", "Densities of states are of both spins, and are converged to about 5%, except beside narrow peaks and in dips. Those at the Fermi level are averaged over about 0.1 eV, so beside a steep edge they take in its tail.", "The rest of the states lies in shells that aren't named, such as most elements' outer s, or in no orbital, as between the atoms. Most metals' empty p shells aren't projected on, so their neighbours' counts and shares take in part of that weight.", "The d shell of Y is wide enough to take in part of the neighbours' states, so its weight in the filled states and at the Fermi level can be too high.", "These states are calculated without spin–orbit coupling, which would split In 5p.", "The remaining notes are on the crystal's structure and ground state.", "r²SCAN puts the magnetic metals Cr, Fe and Co too low in energy beside many of their compounds, so one that has been made can seem unstable, most of all where that element is among its competing phases.", "r²SCAN can give a metal moments that are too large, or that the real one lacks, and can choose the wrong order."], "structure": {"cell": {"a": 9.744}, "sites": [["Y", "24g", 0, 0.191, 0.302], ["Co", "12e", 0.1112, 0, 0.5], ["In", "2a", 0, 0, 0]], "relaxed_in": "r²SCAN", "starting_structure": "a calculated one from the Alexandria database"}, "values": {"filled_shells": {"Y 4d": {"electrons_per_atom": 2.1, "centre_eV": -1.43, "lower_mark_eV": -3.1, "upper_mark_eV": -0.3}, "Co 3d": {"electrons_per_atom": 7.9, "centre_eV": -1.8, "lower_mark_eV": -3.0, "upper_mark_eV": -0.6}, "In 5s": {"electrons_per_atom": 1.2, "centre_eV": -5.46, "lower_mark_eV": -6.0, "upper_mark_eV": -3.4}, "In 5p": {"electrons_per_atom": 2.8, "centre_eV": -1.36, "lower_mark_eV": -3.0, "upper_mark_eV": -0.3}}, "states_at_the_fermi_level_per_eV_per_atom": 0.73, "mean_states_per_eV_per_atom_in_ranges_from_the_fermi_level": {"−1.5 to 0 eV": 1.28, "−0.3 to 0 eV": 0.96, "0 to 0.3 eV": 0.54, "0 to 1.5 eV": 1.01}, "shares_at_the_fermi_level_percent": {"Y 4d": 56, "Co 3d": 29, "In 5p": 2, "the rest": 13}, "states_at_the_fermi_level_per_eV_per_atom_of_its_element": {"Y 4d": 0.65, "Co 3d": 0.67, "In 5s": 0.006, "In 5p": 0.31}}, "ground_state": {"method": "r²SCAN", "program": "our DFT code", "energy_above_hull_meV_per_atom": 15, "magnetic_order": "ferrimagnetic"}, "notes_on_the_results": {"notes": ["Within 1.5 eV of the Fermi level the density of states, per eV and atom and averaged over about 0.1 eV, is highest (1.75) at −1.15 eV. It stays above half of that from −2.63 to −0.12 eV, which reaches beyond those 1.5 eV. Within 1.5 eV of the Fermi level it is lowest (0.45) at +0.20 eV."]}, "run_times": {"this_property": ["Our DFT code, r²SCAN single point with density of states (19 atoms, 5×5×5 k-mesh, 10×10×10 k-mesh for the density of states, spin-polarised): 85 s on 16 vCPUs (AMD EPYC)."]}}